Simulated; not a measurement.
{"formula": "CePd2In", "space_group": "P6_3/mmc", "property": "altermagnetism and spin splitting", "method": {"name": "r²SCAN", "program": "dft", "known_error": "Its classing of a given order agreed with a second analysis for all 137 antiferromagnets in our tests, so it is as sure as the calculated order and structure."}, "notes": ["The remaining notes are on the crystal's structure and ground state.", "r²SCAN leaves the 4f electron of trivalent Ce at the Fermi level, which can make an insulator a metal. A partly filled 4f shell has several states in r²SCAN, and a calculation can end in one that is up to 0.1 eV per atom above the lowest.", "r²SCAN can give a metal moments that are too large, or that the real one lacks, and can choose the wrong order."], "caution": "Some of these results are doubtful; see the notes after them.", "structure": {"cell": {"a": 4.641, "c": 9.219}, "sites": [["Ce", "2c", "1/3", "2/3", 0.25], ["Pd", "4f", "1/3", "2/3", 0.5804], ["In", "2a", 0, 0, 0]], "relaxed_in": "r²SCAN", "starting_structure": "a measured one from the Crystallography Open Database"}, "values": {"is_altermagnet": false, "largest_spin_moment_within_a_sphere_μB": 0.95, "best_other_order_less_best_altermagnet_meV_per_magnetic_atom": -0.7}, "measured": ["Measured: ordered moment 0.11 μB (for Ce, In NMR and NQR in the antiferromagnetic state)."], "ground_state": {"method": "r²SCAN", "program": "dft", "energy_above_hull_meV_per_atom": 3, "magnetic_order": "antiferromagnetic", "kind_of_order_is_decided_in_this_method": false}, "notes_on_the_results": {"notes": ["In the calculated order, spins are opposed in 2/3 of the Ce–Ce pairs at 4.64 Å and in half at 5.33 Å. The real crystal's pattern can be another.", "It isn't an altermagnet, since a translation takes one spin's atoms to the other's, which makes the two spins' bands the same at every k-point. Of the orders that were searched, the best altermagnet lies within 4 meV per Ce of it, which is too close to rank.", "The remaining notes are on the crystal's structure and ground state.", "Learned potentials relaxed some other structures of this formula and put them higher, and DFT didn't calculate them, so one may still be lower.", "The magnetic order is undecided, since the lowest states are too close to rank with confidence."]}}